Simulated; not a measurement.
{"formula": "CaSi2O5", "space_group": "C2/c", "property": "relaxed structure and ground state", "method": {"name": "LDA", "program": "dft", "in_general": "The crystal is relaxed with density functional theory in a plane-wave PAW code, using LDA, the local density approximation, with spin. DFT starts from a learned potential's guess (PET-MAD or PET-OMat) where that lies near the starting structure, and from the starting structure too where the guess goes far. A few collinear magnetic orders are tried wherever a moment survives, and the relaxation keeps the starting symmetry unless such an order lowers it. All this is at 0 K, for perfectly ordered crystals, without zero-point energy, spin–orbit coupling, a Hubbard U or long-range dispersion forces.", "caveats": ["Its PAW files were made for PBE, and in tests two programs' LDA formation energies typically differed by 0.01 eV per atom, and by 0.02 in oxides."]}, "values": {"volume_Å3_per_atom": 9.76, "density_g_per_cm3": 3.75, "formation_energy_eV_per_atom": -3.286, "band_gap_eV": 5.18, "least_direct_gap_eV": 5.39, "magnetic_order": "none"}, "structure": {"cell": {"a": 6.281, "b": 8.319, "c": 6.51, "beta": 113.29}, "sites": [["Ca", "4e", 0, 0.3284, 0.25], ["Si", "4a", 0, 0, 0], ["Si", "4e", 0, 0.6851, 0.25], ["O", "4e", 0, 0.0606, 0.25], ["O", "8f", 0.0974, 0.2007, 0.6033], ["O", "8f", 0.1978, 0.4348, 0.915]], "relaxed_in": "LDA", "starting_structure": "a guess that was made from an entry of the Crystallography Open Database, and that a learned potential may have relaxed", "before_relaxation": {"space_group": "C2/c", "cell": {"a": 6.407, "b": 8.484, "c": 6.623, "beta": 113.15}, "sites": [["Ca", "4e", 0, 0.3291, 0.25], ["Si", "4a", 0, 0, 0], ["Si", "4e", 0, 0.686, 0.25], ["O", "4e", 0, 0.0596, 0.25], ["O", "8f", 0.0958, 0.2003, 0.6029], ["O", "8f", 0.1967, 0.4331, 0.9132]]}}, "notes_on_the_results": {"notes": ["Relaxed CaSi₂O₅: space group C2/c, 16 atoms in the primitive cell, 9.76 Å³ per atom, 3.75 g/cm³", "Neighbours: Ca has 9 O (7 at 2.23 to 2.38 and 2 at 3.04 Å) and 1 Si at 2.97 Å [2 more O at 3.34 Å]. Si1 has 6 O (2 at 1.70, 2 at 1.81 and 2 at 1.84 Å) [SiO₆ octahedron]. Si2 has 4 O (2 at 1.62 and 2 at 1.63 Å) [SiO₄ tetrahedron, angles 104 to 112°]. O1 has 2 Si at 1.70 Å (146° apart) and 1 Ca at 2.23 Å. O2 has 2 Si at 1.63 and 1.81 Å (127° apart) and 2 Ca at 2.34 and 2.38 Å. O3 has 2 Si at 1.62 and 1.84 Å (144° apart) and 2 Ca at 2.35 and 3.04 Å. The shortest Si–Si distance is 3.08 Å and Ca–Ca 3.75 Å.", "Formation energy: −3.286 eV per atom, from fcc Ca (space group Fm-3m), Si (space group Fd-3m) and O₂ molecules.", "Magnetism: no moments survive from a start with parallel spins.", "Band gap (LDA): 5.18 eV, indirect, from a point near k = (0.42, 0.03, −0.21) to Γ. The least direct gap is 5.39 eV, at Γ. Here k is in the reciprocal axes of the conventional cell."]}, "run_times": {"this_calculation": ["The learned potential PET-MAD, first guess at the structure, which DFT may not use (16 atoms): 13 s on 4 vCPUs (AMD EPYC).", "LDA single point, 2 runs (16 atoms): 12 s (63 k-points, spin-polarised) and 20 s (294 k-points) on 4 vCPUs (AMD EPYC).", "LDA relaxation (16 atoms, 63 k-points, 6 steps): 17 s on 4 vCPUs (AMD EPYC).", "LDA single point with band energies, 3 runs (16 atoms, 63 k-points): from 8 s (bands at 15 k-points) to 26 s (bands at 115 k-points) on 4 vCPUs (AMD EPYC), summing to 43 s.", "Together these used 7.0 vCPU-minutes."]}}